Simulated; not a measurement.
{"formula": "Mg4Ag15Sn", "space_group": "P4/mmm", "property": "orbital make-up of the electronic states", "method": {"name": "r²SCAN, with Löwdin's projections of the states", "program": "our DFT code", "known_error": "In our tests on 61 crystals, our DFT code and VASP agreed within 0.05 eV on a centre and 1 point on a share nine times in ten, but another choice of orbitals often changes a share by 10 to 60% of itself, and typically moves a centre by 0.1 eV, or by 0.3 for an early metal's d and 0.7 for a metal's p."}, "notes": ["Our DFT code projects the states on free atoms' orbitals, made orthogonal by Löwdin's method, and our own script averages over energy, so counts and shares are approximate.", "A shell's centre is the mean energy of the middle 80% of its filled states, over all its element's atoms, and its marks are the means around their 10% and 90% points. Its count includes its share of the bonds, so a formally empty shell has one too.", "Energies are from the Fermi level, and states are counted down to −12 eV, or −17 for Sn 5s and Sn 5p. A shell may have gaps between its marks, so its centre is a mean and needn't be a level. Weight in a distant band can pull a mark far out, and the centre too.", "Densities of states are of both spins, and are converged to about 5%, except beside narrow peaks and in dips. Those at the Fermi level are averaged over about 0.1 eV, so beside a steep edge they take in its tail.", "These states are calculated without spin–orbit coupling, which would split Sn 5p.", "The remaining notes are on the crystal's structure and ground state.", "r²SCAN puts grey tin, the reference for Sn, about 0.1 eV per atom too far below white tin, the metal (against the real difference in Mehl et al., arXiv:2010.07168). So a metal's formation energy can be about 0.1 eV too high for each Sn atom, as our fit to measured intermetallics also finds, with a wide scatter. That changes its energy above the hull only where elemental Sn is a competing phase."], "caution": "Some of these results are doubtful; see the notes after them.", "structure": {"cell": {"a": 4.16, "c": 20.49}, "sites": [["Mg", "2g", 0, 0, 0.2037], ["Mg", "2g", 0, 0, 0.4013], ["Ag", "1c", 0.5, 0.5, 0], ["Ag", "2e", 0, 0.5, 0.5], ["Ag", "2h", 0.5, 0.5, 0.2033], ["Ag", "2h", 0.5, 0.5, 0.4012], ["Ag", "4i", 0, 0.5, 0.1045], ["Ag", "4i", 0, 0.5, 0.3025], ["Sn", "1a", 0, 0, 0]], "relaxed_in": "r²SCAN", "starting_structure": "a calculated one from the Alexandria database"}, "values": {"filled_shells": {"Ag 4d": {"electrons_per_atom": 9.9, "centre_eV": -5.08, "lower_mark_eV": -6.2, "upper_mark_eV": -3.9}, "Sn 5s": {"electrons_per_atom": 1.7, "centre_eV": -7.42, "lower_mark_eV": -9.6, "upper_mark_eV": -1.9}, "Sn 5p": {"electrons_per_atom": 3.3, "centre_eV": -3.26, "lower_mark_eV": -6.5, "upper_mark_eV": -0.4}}, "states_at_the_fermi_level_per_eV_per_atom": 0.32, "mean_states_per_eV_per_atom_in_ranges_from_the_fermi_level": {"−1.5 to 0 eV": 0.29, "−0.3 to 0 eV": 0.31, "0 to 0.3 eV": 0.29, "0 to 1.5 eV": 0.26}, "shares_at_the_fermi_level_percent": {"Sn 5p": 12, "Ag 4d": 11, "Sn 5s": 1, "the rest": 76}, "states_at_the_fermi_level_per_eV_per_atom_of_its_element": {"Ag 4d": 0.046, "Sn 5s": 0.078, "Sn 5p": 0.78}}, "ground_state": {"method": "r²SCAN", "program": "our DFT code", "energy_above_hull_meV_per_atom": 13, "magnetic_order": "none"}, "notes_on_the_results": {"notes": ["Within 1.5 eV of the Fermi level the density of states, per eV and atom and averaged over about 0.1 eV, is highest (0.34) at −1.00 eV. Within 1.5 eV of the Fermi level it is lowest (0.20) at the lower end of that range.", "The rest of the states lies in shells that aren't named, such as most elements' outer s, or in no orbital, as between the atoms. At the Fermi level it is so large that the named shells are a poor description. Most metals' empty p shells aren't projected on, so their neighbours' counts and shares take in part of that weight."]}, "run_times": {"this_property": ["Our DFT code, r²SCAN single point with density of states (20 atoms, 243 k-points, 1,024-point k-mesh for the density of states): 1.7 min on 16 vCPUs (Intel Xeon)."]}}